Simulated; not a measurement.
{"formula": "SrAg(HF2)F4", "space_group": "P-1", "property": "orbital make-up of the electronic states", "method": {"name": "r²SCAN, with Löwdin's projections of the states", "program": "our DFT code", "known_error": "In our tests on 61 crystals, our DFT code and VASP agreed within 0.05 eV on a centre and 1 point on a share nine times in ten, but another choice of orbitals often changes a share by 10 to 60% of itself, and typically moves a centre by 0.1 eV, or by 0.3 for an early metal's d and 0.7 for a metal's p."}, "notes": ["Our DFT code projects the states on free atoms' orbitals, made orthogonal by Löwdin's method, and our own script averages over energy, so counts and shares are approximate.", "A shell's centre is the mean energy of the middle 80% of its filled states, over all its element's atoms, and its marks are the means around their 10% and 90% points. Its count includes its share of the bonds, so a formally empty shell has one too.", "What a shell has below the lowest energy that is counted, as in the 2s bands of N, O and F, is left out, so its count can be short.", "Energies are from the valence-band top, and states are counted down to −12 eV. A shell may have gaps between its marks, so its centre is a mean and needn't be a level. Weight in a distant band can pull a mark far out, and the centre too.", "The shares of the highest filled and the lowest empty state are means over any states that are degenerate with them. Those within 0.3 eV can differ, since a flatter band nearby can outweigh that state.", "The rest of the states lies in shells that aren't named, such as most elements' outer s, or in no orbital, as between the atoms. Most metals' empty p shells aren't projected on, so their neighbours' counts and shares take in part of that weight.", "The empty d shell of Sr is projected on for the shares, and not for the counts.", "The d shell of Sr is wide enough to take in part of the neighbours' states, so its weight in the filled states can be too high.", "The remaining notes are on the crystal's structure and ground state.", "In our tests on oxides and fluorides of Cu or Ag that is beyond divalent, the gap in r²SCAN was typically 45 to 65% narrower than HSE06's, which may itself be too wide."], "structure": {"cell": {"a": 4.282, "b": 4.971, "c": 6.055, "alpha": 83.41, "beta": 69.72, "gamma": 89.66}, "sites": [["Ag", "1a", 0, 0, 0], ["Sr", "1h", 0.5, 0.5, 0.5], ["H", "1b", 0, 0, 0.5], ["F", "2i", 0.0187, 0.784, 0.449], ["F", "2i", 0.2587, 0.3312, 0.936], ["F", "2i", 0.3691, 0.8788, 0.7498]], "relaxed_in": "r²SCAN", "starting_structure": "a calculated one from the Alexandria database"}, "values": {"filled_shells": {"Ag 4d": {"electrons_per_atom": 8.9, "centre_eV": -2.83, "lower_mark_eV": -5.1, "upper_mark_eV": -0.3}, "H 1s": {"electrons_per_atom": 0.3, "centre_eV": -5.62, "lower_mark_eV": -5.8, "upper_mark_eV": -5.4}, "F 2p": {"electrons_per_atom": 5.6, "centre_eV": -1.85, "lower_mark_eV": -4.5, "upper_mark_eV": -0.4}}, "shares_within_0.3_eV_of_the_valence_band_top_percent": {"F 2p": 71, "Ag 4d": 27, "the rest": 1}, "shares_within_0.3_eV_of_the_conduction_band_bottom_percent": {"F 2p": 53, "Ag 4d": 43, "Sr 4d": 1, "the rest": 3}, "shares_of_the_highest_filled_state_percent": {"F 2p": 73, "Ag 4d": 26, "the rest": 1}, "shares_of_the_lowest_empty_state_percent": {"F 2p": 51, "Ag 4d": 44, "Sr 4d": 2, "the rest": 3}}, "ground_state": {"method": "r²SCAN", "program": "our DFT code", "energy_above_hull_meV_per_atom": 12, "magnetic_order": "none"}, "notes_on_the_results": {"notes": ["The remaining notes are on the crystal's structure and ground state.", "The crystal's relaxation began in space group P1 with 9 atoms in the primitive cell, and ended within 0.03 Å of the higher symmetry of space group P-1."]}, "run_times": {"this_property": ["Our DFT code, r²SCAN single point with density of states, 2 runs (9 atoms, 150 k-points, 1,540-point k-mesh for the density of states): 28 to 36 s each on 16 vCPUs (Intel Xeon).", "Of these, the runs added for the analysis of the shells (methods run: r²SCAN) used 7.5 vCPU-minutes.", "Of these, the runs added for the analysis of the band edges (methods run: r²SCAN) used 9.6 vCPU-minutes.", "A calculation may also rest on runs that weren't added for it."]}}